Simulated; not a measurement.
{"material": "Ta(110) on ZrO₂(−111) (baddeleyite structure)", "family": "metal films on oxides and halides", "design": {"metal": "Ta(110)", "substrate": "ZrO2(-111)"}, "interface": "Ta(110) on ZrO₂(−111) (baddeleyite structure)", "metal_structure": "bcc", "model": "A clean film on a clean face, at 0 K. It is strained to a common cell with at least six of its atoms to a layer, and never to a smaller one or a multiple of that, even where the two lattices match, so it usually meets the face at many different sites. The work of adhesion is the work to part them, or twice the metal's surface energy if that is less. The contact angle follows from it by the Young–Dupré equation.", "method": "r²SCAN+rVV10 with PAW at 450 eV, in the DFT code. The learned potential PET-MAD searched for the face's reconstruction and the film's placing, and DFT relaxed the lowest that it found, with the ceramic's lower half held and the film's outer layers rigid. There is no dipole correction. Each material's crystal and surface energy, and an insulator's band edges, were calculated once beforehand, and aren't among this design's timed runs.", "check_against_measurements": {"summary": "The work of adhesion was compared with published wetting, mostly read at second hand (Harding 1970, Ogino 1973, Li 1992, Gladkikh 2015, and others). Nearly all is of liquid drops, whose works were divided by 0.78, the median ratio of the liquids' measured tensions to the calculated surface energies. On 46 pairs, changes were 0.73 J/m² off, against 0.84 for predicting none, but changes of substrate alone were no better than predicting none, and Fe, Co and Ni on silica came out about 1 J/m² too low. So the least change is supported only for a change of metal. A single contact angle, fitted to all pairs, does better, at 0.60. Pairs that reacted in the laboratory were left out, though some are allowed here, such as Ti on MgO. The angle was not scored, and the height and the barrier are unchecked. Three pairs that were found later, on Y₂O₃ and BaTiO₃, were missed by 0.4 to 0.6 J/m², and leave those figures nearly as they are. Only 16 of the listed crystals were compared, so the rest are unchecked, as are films of Sb, Bi and compounds.", "properties": {"work of adhesion": {"bar": "missed, with an error in a change of 0.73 J/m² where at most 0.45 was allowed, and 73% of signs right where 80% were needed", "least_change_taken_as_resolved": "0.8 J/m²"}}, "failed": {"a work of adhesion's change between two substrates": "an error in a change of 0.68 J/m², against a bar of 0.45 and 0.60 for predicting no change"}}, "known_limit": "The work to part is the strained film's, while the metal's surface energy is the unstrained one. The contact angle, the cap on the work of adhesion and any interface energy therefore mix the two, and may be biased where the strain changes the film's area by over 5%, as it does in this cell. The size of that bias wasn't calculated.", "work_of_adhesion_J_per_m2": 2.12, "work_to_part_J_per_m2": 2.12, "work_to_part_before_sides_relax_J_per_m2": 3.46, "work_to_part_by_PET_MAD_J_per_m2": 1.81, "given_back_as_sides_relax_J_per_m2": {"film": 0.27, "ceramic": 1.07}, "contact_angle_degrees": 105, "metal_surface_energy_J_per_m2": 2.86, "ceramic_surface_energy_mean_of_both_faces_J_per_m2": 1.38, "first_layer_above_highest_ceramic_atom_angstrom": 1.41, "first_layer_to_nearest_ceramic_atom": {"Ta–O": {"least_angstrom": 2.01, "mean_angstrom": 2.23, "film_atoms": 11, "film_atoms_near_the_least": 9, "near_means_within_angstrom": 0.35}, "Ta–Zr": {"least_angstrom": 2.92, "mean_angstrom": 3.11, "film_atoms": 11, "film_atoms_near_the_least": 9, "near_means_within_angstrom": 0.35}}, "in_the_top_angstrom_of_a_cell_of_the_bare_face": "4 O and 1 Zr", "area_angstrom2": 88.7, "film_principal_strains": [0.0568, -0.0063], "angle_as_laid_between_film_shortest_in_plane_bond_and_face_shortest_repeat_degrees": 12.1, "k_mesh": [4, 2, 1], "electron_barrier_with_HSE06_edges_eV": 1.3, "ceramic_HSE06_gap_on_its_mesh_eV": 5.23, "barrier_range_over_the_middle_atoms_eV": 0.77, "barrier_definition": "The bulk's HSE06 conduction edge, lined up on the electrostatic potential at the slab's middle atoms, less the slab's r²SCAN+rVV10 Fermi level. The range is the span of those atoms' line-ups. That span is between single sites of a thin, relaxed slab, and isn't the mean's error. In 173 test designs the innermost atoms alone moved the mean by at most about 0.25 eV.", "bulk_HSE06_and_r2SCAN_edges_seconds_on_16_CPUs": 103, "crystals": ["ZrO₂ is indexed in P21/c, with a = 5.131 Å, b = 5.232 Å, c = 5.290 Å, β = 99.2°, as DFT relaxed it."], "structure_relaxed_by_PET_MAD": {"cell_angstrom": [[-3.5, 6.566, 0.0], [-10.009, -6.566, 0.0], [0.0, 0.0, 28.291]], "elements": ["O", "O", "O", "O", "O", "O", "Zr", "Zr", "O", "O", "Zr", "Zr", "Zr", "Zr", "O", "O", "Zr", "Zr", "O", "O", "O", "O", "O", "O", "O", "O", "O", "O", "O", "O", "Zr", "Zr", "O", "O", "Zr", "Zr", "Zr", "Zr", "O", "O", "Zr", "Zr", "O", "O", "O", "O", "O", "O", "O", "O", "O", "O", "O", "O", "Zr", "Zr", "O", "O", "Zr", "Zr", "Zr", "Zr", "O", "O", "Zr", "Zr", "O", "O", "O", "O", "O", "O", "Ta", "Ta", "Ta", "Ta", "Ta", "Ta", "Ta", "Ta", "Ta", "Ta", "Ta", "Ta", "Ta", "Ta", "Ta", "Ta", "Ta", "Ta", "Ta", "Ta", "Ta", "Ta", "Ta", "Ta", "Ta", "Ta", "Ta", "Ta", "Ta", "Ta", "Ta", "Ta", "Ta", "Ta", "Ta", "Ta", "Ta", "Ta", "Ta", "Ta", "Ta", "Ta", "Ta", "Ta"], "positions_angstrom": [[-5.027, 1.572, 5.5], [-8.282, -4.994, 5.5], [-2.052, 2.448, 5.938], [-8.807, 2.448, 5.938], [-3.531, 5.801, 6.017], [-6.785, -0.765, 6.017], [-10.053, -5.068, 6.373], [-6.798, 1.498, 6.373], [-9.896, -2.932, 6.358], [-6.641, 3.634, 6.358], [-11.909, -2.158, 6.643], [-5.154, -2.158, 6.643], [-8.573, -1.451, 6.913], [-5.319, 5.115, 6.913], [-10.539, -0.566, 6.698], [-3.784, -0.566, 6.698], [-3.656, 1.501, 6.938], [-10.41, 1.501, 6.938], [-3.859, 3.671, 7.44], [-7.114, -2.895, 7.44], [-1.655, 0.525, 7.634], [-8.41, 0.525, 7.634], [-5.624, 1.45, 7.989], [-8.879, -5.116, 7.989], [-11.662, -2.476, 8.623], [-4.908, -2.476, 8.623], [-8.859, -1.76, 9.0], [-5.605, 4.805, 9.0], [-3.384, 1.708, 9.226], [-10.139, 1.708, 9.226], [-3.63, 3.917, 9.546], [-6.884, -2.649, 9.546], [-3.412, 5.962, 9.634], [-6.666, -0.604, 9.634], [-1.88, 0.29, 9.808], [-8.634, 0.29, 9.808], [-5.365, 0.954, 9.969], [-8.62, -5.611, 9.969], [-10.597, -4.708, 10.229], [-7.346, 1.82, 10.25], [-10.39, -2.665, 10.279], [-7.124, 3.884, 10.225], [-10.634, -0.446, 10.617], [-3.81, -0.503, 10.508], [-5.149, 2.96, 10.759], [-8.366, -3.54, 10.834], [-2.33, 3.884, 11.17], [-5.595, -2.758, 11.204], [-8.506, -0.256, 11.838], [-1.619, -0.329, 11.826], [-5.494, 0.476, 12.11], [-12.327, 0.806, 12.224], [-10.137, -2.436, 12.494], [-6.837, 4.061, 12.379], [-10.449, -0.254, 12.799], [-3.536, -0.304, 12.668], [-3.362, 1.767, 12.575], [-10.133, 1.765, 13.296], [-5.411, 2.524, 12.923], [-8.623, -3.819, 13.107], [-2.146, 3.303, 13.178], [-5.183, -3.29, 13.207], [-4.233, 3.995, 13.703], [-7.159, -2.328, 13.607], [-7.014, -0.349, 13.154], [-0.362, -0.119, 13.417], [-10.569, -4.59, 13.969], [-7.308, 1.71, 13.518], [-12.119, -1.205, 13.719], [-4.784, -1.322, 14.226], [-8.939, -0.168, 14.476], [-2.384, -0.126, 14.395], [-12.933, 5.03, 15.912], [-12.722, 1.879, 15.909], [-12.177, -1.063, 15.817], [-15.376, 2.66, 16.123], [-15.03, -0.402, 16.181], [-14.548, -3.247, 15.712], [-17.928, 0.304, 15.72], [-17.462, -2.623, 15.952], [-17.159, -5.443, 15.636], [-20.274, -2.202, 15.747], [-10.01, 1.473, 15.592], [-8.27, -0.331, 18.093], [-11.413, 3.229, 18.104], [-10.996, 0.25, 18.107], [-14.184, 3.839, 18.196], [-13.755, 0.848, 18.244], [-13.476, -2.178, 18.171], [-16.634, 1.402, 18.146], [-16.312, -1.602, 18.191], [-15.914, -4.513, 18.098], [-19.039, -0.9, 18.064], [-18.695, -3.93, 18.07], [-12.99, 5.016, 20.46], [-12.628, 2.031, 20.46], [-12.265, -0.953, 20.46], [-15.402, 2.628, 20.46], [-15.039, -0.356, 20.46], [-14.676, -3.341, 20.46], [-17.814, 0.241, 20.46], [-17.451, -2.744, 20.46], [-17.088, -5.728, 20.46], [-20.225, -2.147, 20.46], [-9.853, 1.434, 20.46], [-8.284, -0.356, 22.791], [-11.422, 3.225, 22.791], [-11.059, 0.241, 22.791], [-14.196, 3.822, 22.791], [-13.833, 0.838, 22.791], [-13.47, -2.147, 22.791], [-16.608, 1.434, 22.791], [-16.245, -1.55, 22.791], [-15.882, -4.534, 22.791], [-19.019, -0.953, 22.791], [-18.656, -3.938, 22.791]]}, "structure_relaxed_by_DFT": {"cell_angstrom": [[-3.5, 6.566, 0.0], [-10.009, -6.566, 0.0], [0.0, 0.0, 28.291]], "elements": ["O", "O", "O", "O", "O", "O", "Zr", "Zr", "O", "O", "Zr", "Zr", "Zr", "Zr", "O", "O", "Zr", "Zr", "O", "O", "O", "O", "O", "O", "O", "O", "O", "O", "O", "O", "Zr", "Zr", "O", "O", "Zr", "Zr", "Zr", "Zr", "O", "O", "Zr", "Zr", "O", "O", "O", "O", "O", "O", "O", "O", "O", "O", "O", "O", "Zr", "Zr", "O", "O", "Zr", "Zr", "Zr", "Zr", "O", "O", "Zr", "Zr", "O", "O", "O", "O", "O", "O", "Ta", "Ta", "Ta", "Ta", "Ta", "Ta", "Ta", "Ta", "Ta", "Ta", "Ta", "Ta", "Ta", "Ta", "Ta", "Ta", "Ta", "Ta", "Ta", "Ta", "Ta", "Ta", "Ta", "Ta", "Ta", "Ta", "Ta", "Ta", "Ta", "Ta", "Ta", "Ta", "Ta", "Ta", "Ta", "Ta", "Ta", "Ta", "Ta", "Ta", "Ta", "Ta", "Ta", "Ta"], "positions_angstrom": [[-5.027, 1.572, 5.5], [-8.282, -4.994, 5.5], [-2.052, 2.448, 5.938], [-8.807, 2.448, 5.938], [-3.531, 5.801, 6.017], [-6.785, -0.765, 6.017], [-10.053, -5.068, 6.373], [-6.798, 1.498, 6.373], [-9.896, -2.932, 6.358], [-6.641, 3.634, 6.358], [-11.909, -2.158, 6.643], [-5.154, -2.158, 6.643], [-8.573, -1.451, 6.913], [-5.319, 5.115, 6.913], [-10.539, -0.566, 6.698], [-3.784, -0.566, 6.698], [-3.656, 1.501, 6.938], [-10.41, 1.501, 6.938], [-3.859, 3.671, 7.44], [-7.114, -2.895, 7.44], [-1.655, 0.525, 7.634], [-8.41, 0.525, 7.634], [-5.624, 1.45, 7.989], [-8.879, -5.116, 7.989], [-11.662, -2.476, 8.623], [-4.908, -2.476, 8.623], [-8.859, -1.76, 9.0], [-5.605, 4.805, 9.0], [-3.384, 1.708, 9.226], [-10.139, 1.708, 9.226], [-3.63, 3.917, 9.546], [-6.884, -2.649, 9.546], [-3.412, 5.962, 9.634], [-6.666, -0.604, 9.634], [-1.88, 0.29, 9.808], [-8.634, 0.29, 9.808], [-5.365, 0.954, 9.969], [-8.62, -5.611, 9.969], [-10.607, -4.707, 10.206], [-7.354, 1.826, 10.235], [-10.389, -2.671, 10.292], [-7.126, 3.891, 10.232], [-10.649, -0.452, 10.592], [-3.818, -0.503, 10.492], [-5.159, 2.962, 10.74], [-8.374, -3.542, 10.797], [-2.334, 3.885, 11.148], [-5.596, -2.719, 11.192], [-8.516, -0.291, 11.805], [-1.622, -0.339, 11.808], [-5.503, 0.471, 12.089], [-12.345, 0.81, 12.186], [-10.15, -2.477, 12.488], [-6.833, 4.055, 12.367], [-10.45, -0.24, 12.761], [-3.542, -0.298, 12.672], [-3.357, 1.748, 12.52], [-10.116, 1.784, 13.171], [-5.416, 2.513, 12.926], [-8.613, -3.84, 13.122], [-2.159, 3.287, 13.18], [-5.163, -3.303, 13.191], [-4.218, 3.974, 13.654], [-7.168, -2.341, 13.574], [-7.01, -0.361, 13.149], [-0.358, -0.122, 13.392], [-10.593, -4.616, 14.012], [-7.349, 1.672, 13.461], [-12.101, -1.212, 13.68], [-4.803, -1.342, 14.243], [-9.032, -0.223, 14.419], [-2.378, -0.131, 14.381], [-12.958, 5.009, 15.899], [-12.625, 1.903, 15.897], [-12.192, -1.124, 15.786], [-15.348, 2.613, 16.058], [-14.99, -0.485, 16.142], [-14.554, -3.289, 15.711], [-17.938, 0.314, 15.718], [-17.506, -2.63, 15.944], [-17.098, -5.415, 15.645], [-20.317, -2.209, 15.722], [-9.973, 1.47, 15.615], [-8.264, -0.343, 18.052], [-11.404, 3.204, 18.074], [-10.98, 0.23, 18.046], [-14.169, 3.827, 18.149], [-13.743, 0.818, 18.17], [-13.465, -2.212, 18.118], [-16.627, 1.376, 18.098], [-16.293, -1.642, 18.154], [-15.891, -4.553, 18.037], [-19.05, -0.936, 18.029], [-18.684, -3.968, 18.052], [-12.978, 4.987, 20.354], [-12.616, 2.003, 20.354], [-12.253, -0.982, 20.354], [-15.39, 2.6, 20.354], [-15.027, -0.385, 20.354], [-14.664, -3.369, 20.354], [-17.802, 0.212, 20.354], [-17.439, -2.772, 20.354], [-17.076, -5.757, 20.354], [-20.213, -2.176, 20.354], [-9.841, 1.406, 20.354], [-8.272, -0.385, 22.685], [-11.41, 3.196, 22.685], [-11.047, 0.212, 22.685], [-14.184, 3.793, 22.685], [-13.821, 0.809, 22.685], [-13.458, -2.176, 22.685], [-16.596, 1.406, 22.685], [-16.233, -1.579, 22.685], [-15.87, -4.563, 22.685], [-19.007, -0.982, 22.685], [-18.644, -3.966, 22.685]]}, "run_times": ["search of a film's placings with PET-MAD (116 atoms): 94 s on 16 vCPUs (AMD EPYC).", "r²SCAN+rVV10 relaxation of a slab, 5 runs (44 to 116 atoms): 51 to 1,211 s each on 16 vCPUs (AMD EPYC, Intel Xeon).", "r²SCAN+rVV10 levels of a slab (116 atoms): 125 s on 16 vCPUs (Intel Xeon)."]}